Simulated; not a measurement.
{"step": "SiClI* → SiI* + Cl*", "face": "tetragonal WSi₂(112)", "about": "Part of a network of reactions for the thermal atomic layer deposition of WSi2 on itself. The slab was cut from the crystal at rev-vdW-DF2's lattice (a = 3.226, c = 7.858 Å), and is 8.4 Å thick, with its lowest 57% of atoms held and Si outermost. In rev-vdW-DF2 it had the lowest surface energy of 19 endings of 9 low-index faces that aren't polar, each in its smallest cell, at chemical potentials midway between those of the film's equilibria with its two neighbouring solids. In rev-vdW-DF2's tests of this slab with Cl, CO and an adatom, a finer k-mesh than the energies' moved an energy of adsorption by up to 0.005 eV (0.3%), a wider cell (where the site was the same) by 0.04 eV (2.4%), and more held layers by 0.09 eV (5.5%), where the percentages are of those energies' mean size. Its outer atoms shift off their symmetric places, in patterns that lie within 0.02 eV a cell of one another. The film is taken to be this form of the crystal, though it may grow in another, or be amorphous.", "method": "Plane-wave PAW DFT in our DFT code. rev-vdW-DF2 made the structures and vibrations, from starts that learned potentials proposed, and r²SCAN+rVV10, optB88-vdW and RPBE are single points on those structures. optB88-vdW is close kin to rev-vdW-DF2, so their agreement shows little, and RPBE has no dispersion, so it binds large fragments too weakly. A star marks what is adsorbed. Each fragment is alone in its cell on a clean face, where a film that grows is crowded and rough. Energies are electronic, with no zero-point energy unless they say so. The slab is W24Si60, with its lowest 48 atoms held, in a cell of 1.24 nm² by 25 Å, with a dipole correction. Its k-mesh is 2×2 shifted for structures and 3×3 for energies, which are extrapolated from a Gaussian smearing of 0.2 eV. Each energy had a search for lower electronic states. rev-vdW-DF2's also tested for a magnet, and the other methods have spin only where it found one. Wavenumbers are with the slab held still, so by the reduced mass the stretch of a bond to one of its atoms is too low, by up to about half where that atom is much the lighter. Reactants and products are each at their lowest found, and apart, from runs that aren't among those timed here. Atoms count as bonded within 1.22 times the sum of their covalent radii plus 0.1 Å, and hollows of different stacking aren't told apart.", "search": "The learned potential PET-MAD began 18 scans and 40 guesses with the bonds half made, and refined the lowest, which it also tried at 24 other places. Another learned potential climbed from 32 copies of the lowest tops. DFT tried 3 of the lowest paths, and a lower one may exist. Moves between sites and conformers are taken to be faster than the step. One calculator jumped between all these structures, which is the likely cause of any warning on its trajectory's energy.", "known_errors": ["Against 15 barriers of small molecules on Ru, Rh, Ir and NiAl, derived from measurements (three are those of functionals that match molecular beams, one of them RPBE), the mean absolute error was 0.41 eV (46% of the mean size) in rev-vdW-DF2, 0.50 (55%) in r²SCAN+rVV10, 0.35 (39%) in optB88-vdW and 0.16 (18%) in RPBE. On average rev-vdW-DF2 put the 7 from the gas 0.56 eV (77%) too low, the 5 splittings on the surface 0.29 eV (31%) too low and the 3 recombinations 0.28 eV (22%) too high. In rev-vdW-DF2, 29 differences between them of over 0.2 eV (0.87 on average) were 58% off, and 86% had the right sign. So rev-vdW-DF2 missed our pass mark (0.2 eV and 25%, with differences under 50% off and 85% right in sign). RPBE met it. Trends between faces are barely tested. No measured case had a halogen, a precursor or a large ligand, or was on Mo or a silicide.", "A random 162 steps were searched again on PET-MAD alone, about three times as hard and from another seed. In rev-vdW-DF2 its top was over 0.1 eV lower (about 14% of a typical barrier) in 24, and that much higher in 11. Only 10 of the lower ones were converged saddles that lead to the products, and those were at most 0.5 eV lower.", "As a test of the program alone, VASP made r²SCAN+rVV10 single points on the same structures for 1099 steps of smaller fragments without spin. Its barriers differed from our DFT code's by a mean 0.004 eV (0.6% of their mean size), and by at most 0.03."], "outcome": "The top is a saddle that was converged on DFT's forces, with a negative curvature along its mode. DFT relaxations from its two sides gave the structures before and after it. Those could stop at 0.05 eV/Å, so either may be a shelf and no true minimum.", "top_above_the_reactants_eV": {"rev-vdW-DF2": 0.29, "r²SCAN+rVV10": 0.36, "optB88-vdW": 0.32, "RPBE": 0.31, "range": "0.07 eV, 22% of their mean size (0.07 eV without RPBE)"}, "reaction_energy_eV": {"rev-vdW-DF2": -0.32, "r²SCAN+rVV10": -0.37, "optB88-vdW": -0.31, "RPBE": -0.46, "range": "0.15 eV, 41% of their mean size (0.06 eV without RPBE)", "signs": "agree"}, "rates": {"about": "By transition-state theory, at kT/h over the highest in free energy of the top and the two sides, with no tunnelling, diffusion or count of equivalent paths. Where two fragments meet, a constant is per site, and is to be multiplied by both coverages. The adsorbate's atoms vibrate harmonically on a rigid slab, with imaginary modes and those under 50 cm⁻¹ raised to that, which understates the entropy of what is loosely bound.", "°C": [200, 300, 400], "forward": {"rev-vdW-DF2_zero_point_change_to_the_top_eV": -0.02, "rev-vdW-DF2_prefactor_over_the_top_at_300_°C_per_s": "2.5e+12", "log10_rate_constant_per_s": {"rev-vdW-DF2": [9.5, 10.0, 10.4], "r²SCAN+rVV10": [8.7, 9.3, 9.8], "optB88-vdW": [9.1, 9.7, 10.1], "RPBE": [9.3, 9.8, 10.2], "range": [0.8, 0.7, 0.6], "range_without_RPBE": [0.8, 0.7, 0.6]}}, "backward": {"rev-vdW-DF2_zero_point_change_to_the_top_eV": -0.01, "rev-vdW-DF2_prefactor_over_the_top_at_300_°C_per_s": "2.6e+12", "log10_rate_constant_per_s": {"rev-vdW-DF2": [6.1, 7.2, 8.0], "r²SCAN+rVV10": [4.8, 6.1, 7.1], "optB88-vdW": [5.8, 7.0, 7.8], "RPBE": [4.4, 5.8, 6.8], "range": [1.7, 1.4, 1.2], "range_without_RPBE": [1.3, 1.1, 0.9]}}}, "in_rev-vdW-DF2": {"apart": {"SiClI*": "Si to 1 Si and 1 W", "Cl*": "Cl to 1 Si", "SiI*": "Si to 2 Si and 1 W"}, "along_the_path": {"before": {"eV_against_the_top_on_the_structures_mesh": -0.24, "parting_Cl1–Si2_Å": 2.11, "bonded": "Si to 1 Si and 1 W"}, "top": {"eV_against_the_top_on_the_structures_mesh": 0.0, "parting_Cl1–Si2_Å": 2.29, "bonded": "Cl to 1 Si; Si to 2 Si and 1 W"}, "after": {"eV_against_the_top_on_the_structures_mesh": -0.68, "parting_Cl1–Si2_Å": 3.69, "bonded": "Cl to 1 Si; Si to 2 Si and 1 W"}}, "at_the_top": {"bonds_to_the_slab_Å": {"Cl1–Si(s)": [2.61], "Si2–Si(s)": [2.38, 2.8], "Si2–W(s)": [2.5]}, "own_bonds_Å": {"Cl1–Si2": 2.29, "Si2–I3": 2.51}, "bader_charge_e": -0.35, "bader_charges_e": {"Cl1": -0.66, "Si2": 0.72, "I3": -0.41}, "work_function_eV": {"clean": 4.63, "with_it": 4.79}, "d_band_centre_of_the_bonded_atoms_when_clean_eV": -0.31, "largest_move_of_a_slab_atom_Å": 0.71, "wavenumbers_cm-1": "71i 24 40 80 121 156 262 300 393", "structure_Å": "Cl1 0.00 0.00 2.29; Si2 2.03 0.25 1.26; I3 3.34 -1.20 2.83; Si(s) -0.31 -1.08 -0.07; W(s) 1.57 0.09 -1.19; Si(s) 3.97 -0.72 -0.52; Si(s) 2.95 2.19 0.24"}}, "run_times": ["a search for a fragment's poses with the learned potential PET-MAD (87 atoms): 413 s on 16 vCPUs (AMD EPYC).", "a search for a step's saddles with the learned potential PET-MAD (87 atoms): 436 s on 16 vCPUs (AMD EPYC).", "rev-vdW-DF2 search for a saddle and its ends in our DFT code, with the learned potential PET-MAD choosing the steps (87 atoms): 1,517 s on 16 vCPUs (Intel Xeon).", "rev-vdW-DF2 relaxation of a slab in our DFT code (84 atoms): 26 s on 16 vCPUs (AMD EPYC).", "rev-vdW-DF2 single point on a slab in our DFT code, with a search for lower electronic states, 3 runs (84 to 87 atoms): 16 to 209 s each on 16 vCPUs (AMD EPYC).", "r²SCAN+rVV10 single point on a slab in our DFT code, with a search for lower electronic states, 2 runs (84 to 87 atoms): 82 to 109 s each on 16 vCPUs (AMD EPYC).", "optB88-vdW single point on a slab in our DFT code, with a search for lower electronic states, 2 runs (84 to 87 atoms): 29 to 45 s each on 16 vCPUs (AMD EPYC).", "RPBE single point on a slab in our DFT code, with a search for lower electronic states, 2 runs (84 to 87 atoms): 19 to 28 s each on 16 vCPUs (AMD EPYC).", "searches for saddles and their ends with a learned potential, and not DFT (87 atoms): 16 s on one shared H100.", "rev-vdW-DF2 force constants of an adsorbate by finite differences in our DFT code (87 atoms): 178 s on 16 vCPUs (AMD EPYC)."]}